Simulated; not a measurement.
{"material": "amorphous B₅₇Mg₃₁Si₁₂ oxide", "family": "silicate glasses and oxynitrides", "design": {"base": "B", "second": "Si", "second_percent": 12, "third": "Mg", "third_percent": 31, "fourth": null, "fourth_percent": 0, "nitrogen": 0}, "nominal_atomic_percent": {"B": 23.7, "Mg": 12.89, "O": 58.42, "Si": 4.99}, "method": "One cell of this glass, which learned potentials quenched from the melt and DFT then relaxed. One cell's values scatter about the glass's. Springs kept the hot anions from pairing. So fast a quench leaves more disorder than a real glass has, and the composition may really crystallise or unmix. VASP then calculated the cells in r²SCAN+rVV10 at one k-point, without spin. A learned potential proposes how the ions follow a strain or a field, and directions in which it slides are pinned. That can leave one cell's modulus a fifth too high. The moduli are Voigt's averages, an upper bound. Neighbours are counted within 1.32 times the cation's usual distance to its three nearest anions, and their means are over the cations. The mean bond length averages each kind of bond's median. The formation energy is from the elements' crystals and molecules, with no correction. The electrons' responses are plain r²SCAN's. The spectrum is of independent electrons on a finer mesh, with the empty bands raised by HSE06's shift. Tauc's line is fitted where α is 30,000 to 200,000 per cm, and no gap is given where it ends well below the cells' lowest transitions. The index is at 633 nm, from ε∞ in a finite field, with that spectrum's dispersion.", "check_against_measurements": {"summary": "Against measurements on dense films and bulk glasses of oxides and oxynitrides, this method's mean error, and its root-mean-square error in a change, were: density 1% low and 5% (45 cases); Young's modulus 18% low and 21% (29 cases); index 1% high and 3% (34 cases); dielectric constant κ 3% low and 37% (76 cases); Tauc gap 13% low and 23% (31 cases, and 1 with no value). Over amorphous materials of all sorts, they were 1% high and 2% for 50 bond lengths, and 1% high and 13% for 53 coordination numbers. No formation energy or thermal conductivity was compared.", "properties": {"density": {"bar": "met", "least_change_taken_as_resolved": "12%"}, "Young's modulus": {"bar": "missed, with an error in a change of 21% (23% among films), against a bar of 11% and 64% for predicting no change", "least_change_taken_as_resolved": "26%"}, "refractive index": {"bar": "missed, with an error in a change of 4.1% among films, against a bar of 3.5% and 19% for predicting no change", "least_change_taken_as_resolved": "7%"}, "dielectric constant κ": {"bar": "missed, with an error in a change of 37% (45% among films), against a bar of 15% and 90% for predicting no change", "least_change_taken_as_resolved": "57%"}, "Tauc gap": {"bar": "missed, with an error in a change of 23%, against a bar of 9% and 39% for predicting no change", "least_change_taken_as_resolved": "26%"}, "mean bond length": {"bar": "missed, with an error in a change of 2.7% among films, against a bar of 2% and 22% for predicting no change", "least_change_taken_as_resolved": "4%"}, "mean coordination number": {"bar": "missed, with an error in a change of 13% (15% among films), against a bar of 10% and 69% for predicting no change", "least_change_taken_as_resolved": "17%"}}}, "atoms_in_the_cell": {"B": 24, "Mg": 13, "O": 59, "Si": 5}, "density_g_per_cm3": 2.342, "youngs_modulus_gpa": 67.321, "mean_coordination": 3.833, "mean_bond_length_angstrom": 1.676, "formation_energy_ev_per_atom": -2.711, "bulk_modulus_gpa": 55.304, "shear_modulus_gpa": 25.95, "failures": [], "structure_from_the_learned_potential": {"cubic_cell_side_angstrom": 10.552, "positions_angstrom": {"B": [[4.099, 6.546, 8.272], [0.729, 3.403, 1.787], [3.863, 6.24, 4.416], [6.175, 10.365, 5.73], [7.251, 6.306, 0.292], [4.918, 4.026, 4.074], [7.878, 7.397, 8.79], [8.774, 10.26, 5.493], [6.287, 6.318, 7.245], [4.796, 6.376, 0.753], [3.938, 8.169, 9.916], [5.496, 7.933, 5.458], [4.654, 4.513, 7.255], [2.588, 0.797, 6.74], [0.132, 10.506, 9.211], [0.044, 5.949, 4.792], [0.677, 3.889, 8.412], [5.437, 9.577, 3.672], [6.362, 2.538, 9.403], [7.028, 8.311, 2.763], [4.998, 1.866, 0.097], [8.278, 9.75, 8.625], [10.498, 0.004, 2.959], [0.874, 3.771, 5.884]], "Mg": [[2.347, 2.107, 9.123], [6.631, 4.218, 1.491], [5.645, 1.903, 2.939], [1.252, 8.991, 0.866], [8.374, 7.822, 6.107], [7.199, 0.04, 0.524], [8.166, 4.588, 8.825], [5.129, 10.403, 8.252], [2.946, 0.235, 3.839], [9.697, 7.962, 3.501], [4.516, 9.677, 1.246], [9.275, 1.992, 9.189], [2.299, 5.594, 10.315]], "O": [[5.933, 4.934, 7.084], [9.896, 3.864, 8.58], [4.196, 9.498, 3.203], [3.195, 0.774, 7.907], [9.348, 0.048, 8.554], [5.874, 3.119, 0.028], [8.47, 8.428, 8.113], [7.885, 5.142, 0.136], [7.538, 9.998, 6.023], [5.436, 1.515, 9.263], [4.07, 5.354, 0.424], [0.861, 5.042, 5.413], [8.062, 7.531, 2.69], [1.593, 4.031, 9.4], [0.928, 0.357, 3.954], [5.94, 0.185, 4.284], [1.308, 2.207, 1.484], [3.561, 2.1, 0.16], [5.314, 9.232, 6.099], [9.423, 9.187, 5.011], [7.565, 7.44, 10.101], [7.105, 10.056, 9.166], [4.259, 7.318, 5.135], [7.648, 6.285, 7.982], [4.228, 9.423, 9.68], [1.266, 0.543, 6.495], [6.559, 9.298, 1.924], [0.545, 9.366, 9.706], [1.584, 6.979, 1.146], [7.455, 2.805, 8.711], [4.302, 3.188, 7.15], [8.635, 1.432, 0.445], [9.506, 0.922, 2.832], [1.219, 3.486, 7.172], [0.442, 6.427, 3.503], [3.562, 1.772, 2.844], [3.343, 1.212, 5.6], [5.766, 0.95, 6.585], [2.564, 10.445, 1.339], [5.287, 2.835, 4.769], [3.678, 5.358, 7.761], [1.514, 4.535, 1.943], [5.35, 7.023, 8.118], [0.637, 2.741, 5.01], [9.526, 6.524, 5.282], [9.923, 3.414, 1.892], [3.026, 6.362, 3.334], [0.039, 9.363, 2.368], [6.163, 8.374, 3.979], [3.232, 7.236, 9.108], [5.258, 4.052, 2.814], [0.614, 1.229, 9.297], [4.271, 4.979, 4.816], [9.36, 0.946, 5.61], [4.338, 7.716, 0.629], [6.521, 7.096, 6.043], [5.465, 0.938, 1.072], [7.484, 2.641, 2.467], [6.144, 6.273, 1.147]], "Si": [[0.371, 1.172, 5.294], [2.772, 1.499, 1.483], [8.878, 2.119, 1.893], [1.685, 6.077, 2.478], [4.718, 2.063, 6.066]]}}, "structure_relaxed_by_dft": {"cubic_cell_side_angstrom": 10.557, "positions_angstrom": {"B": [[4.065, 6.545, 8.252], [0.713, 3.419, 1.786], [3.874, 6.241, 4.418], [6.179, 10.375, 5.688], [7.277, 6.315, 0.339], [4.903, 4.012, 4.059], [7.87, 7.406, 8.832], [8.776, 10.306, 5.492], [6.278, 6.326, 7.266], [4.816, 6.389, 0.758], [3.925, 8.163, 9.884], [5.52, 7.949, 5.43], [4.633, 4.517, 7.223], [2.576, 0.778, 6.724], [0.108, 10.525, 9.2], [0.037, 5.98, 4.831], [0.675, 3.885, 8.442], [5.626, 9.595, 3.454], [6.349, 2.522, 9.402], [7.094, 8.248, 2.873], [4.985, 1.836, 0.075], [8.252, 9.768, 8.638], [10.52, 10.554, 2.967], [0.873, 3.772, 5.905]], "Mg": [[2.353, 2.099, 9.105], [6.624, 4.201, 1.486], [5.65, 1.882, 2.94], [1.194, 8.979, 0.859], [8.361, 7.892, 6.116], [7.206, 0.031, 0.569], [8.156, 4.581, 8.843], [5.12, 10.398, 8.216], [3.007, 0.165, 3.811], [9.737, 7.963, 3.536], [4.404, 9.706, 1.168], [9.268, 1.998, 9.197], [2.302, 5.589, 10.334]], "O": [[5.921, 4.935, 7.098], [9.896, 3.872, 8.617], [4.306, 9.515, 3.107], [3.195, 0.764, 7.887], [9.318, 0.069, 8.546], [5.862, 3.088, 0.038], [8.442, 8.441, 8.131], [7.89, 5.139, 0.16], [7.552, 10.024, 6.05], [5.41, 1.51, 9.235], [4.079, 5.372, 0.43], [0.811, 5.053, 5.469], [8.121, 7.49, 2.667], [1.605, 4.026, 9.422], [0.959, 0.354, 3.946], [6.031, 0.181, 4.24], [1.299, 2.231, 1.472], [3.544, 2.06, 0.147], [5.324, 9.248, 6.077], [9.418, 9.234, 4.986], [7.605, 7.456, 10.16], [7.086, 10.051, 9.219], [4.27, 7.32, 5.13], [7.617, 6.286, 8.048], [4.164, 9.429, 9.634], [1.249, 0.536, 6.49], [6.599, 9.37, 2.155], [0.492, 9.374, 9.708], [1.595, 6.989, 1.152], [7.456, 2.796, 8.733], [4.274, 3.191, 7.116], [8.647, 1.409, 0.45], [9.534, 0.926, 2.833], [1.2, 3.47, 7.194], [0.467, 6.44, 3.538], [3.565, 1.747, 2.83], [3.33, 1.181, 5.573], [5.759, 0.955, 6.557], [2.506, 10.444, 1.344], [5.254, 2.813, 4.744], [3.646, 5.373, 7.699], [1.494, 4.55, 1.954], [5.322, 7.025, 8.134], [0.675, 2.752, 5.006], [9.534, 6.606, 5.293], [9.909, 3.418, 1.887], [3.036, 6.356, 3.333], [0.033, 9.351, 2.384], [6.215, 8.322, 4.03], [3.201, 7.215, 9.113], [5.251, 4.04, 2.799], [0.605, 1.239, 9.274], [4.274, 4.973, 4.816], [9.372, 0.988, 5.593], [4.398, 7.739, 0.584], [6.533, 7.105, 6.076], [5.461, 0.885, 1.039], [7.477, 2.617, 2.458], [6.158, 6.282, 1.186]], "Si": [[0.385, 1.182, 5.274], [2.742, 1.497, 1.483], [8.885, 2.108, 1.898], [1.688, 6.087, 2.49], [4.692, 2.05, 6.048]]}}, "run_times": ["melt and quench on the learned potential PET-MAD-S 1.6 (with VASP's single points, to correct its pressure), 6 runs (101 atoms): 6,471 to 6,590 s each on 4 vCPUs (AMD EPYC).", "r²SCAN+rVV10 relaxation in VASP, 6 runs (101 atoms): 220 to 513 s each on 16 vCPUs (AMD EPYC).", "r²SCAN response to a field in VASP, 4 runs (101 atoms): 491 to 768 s each on 16 vCPUs (AMD EPYC, Intel Xeon).", "r²SCAN+rVV10 force constants in VASP, 4 runs (101 atoms): 396 to 487 s each on 16 vCPUs (AMD EPYC, Intel Xeon).", "r²SCAN+rVV10 elastic constants in VASP, 6 runs (101 atoms): 554 to 1,232 s each on 16 vCPUs (AMD EPYC, Intel Xeon).", "HSE06 levels in VASP, 4 runs (101 atoms): 80 to 148 s each on 16 vCPUs (AMD EPYC).", "r²SCAN optical spectrum in VASP, 4 runs (101 atoms): 340 to 632 s each on 16 vCPUs (AMD EPYC, Intel Xeon)."]}